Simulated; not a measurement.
{"formula": "MnS", "space_group": "Fm-3m", "property": "relaxed structure and formation energy", "method": {"name": "r²SCAN", "program": "dft", "known_error": "On compounds other than oxides and halides in our tests, it missed measured formation enthalpies by 0.06 eV per atom and volumes by 1.6% on average. Its competing phases and elements may have used any of our builds. Put on one zero, their energies agreed within 0.13 meV per atom in nine of ten, but about one magnetic run in fifty ended in another state."}, "notes": ["The hull is built from a list of measured and predicted phases of these elements, in the same method. Most of those were relaxed by a learned potential and then loosely by DFT, which in a few left the potential's cell as it was.", "In our tests the cohesive energies of 22 transition metals missed by 0.4 eV per atom on average, and a compound carries its elements' errors in proportion.", "The formation energy is relative to antiferromagnetic δ-Mn (lower in r²SCAN than its usual form) and orthorhombic S₈.", "A real form can lie above another if it is made at high pressure or temperature. DFT can also misrank two forms, as r²SCAN puts rutile above anatase, and hcp Co above bcc.", "The competing phase MnS in space group F-43m has its ions in tetrahedra, and isn't the usual form, which is rock salt.", "Its gap is called direct or indirect in the zone of the magnetic cell, which is twice as large as the crystal's primitive cell and folds its bands.", "r²SCAN can choose the wrong magnetic order, or give one to a crystal that really has none."], "caution": "Some of these results are doubtful; see the notes after them.", "structure": {"cell": {"a": 5.168}, "sites": [["Mn", "4a", 0, 0, 0], ["S", "4b", 0.5, 0.5, 0.5]], "relaxed_in": "r²SCAN", "before_relaxation": {"source": "a measured one from the Crystallography Open Database", "space_group": "Fm-3m", "cell": {"a": 5.224}, "sites": [["Mn", "4a", 0, 0, 0], ["S", "4b", 0.5, 0.5, 0.5]]}}, "values": {"formation_energy_eV_per_atom": -1.076, "energy_above_hull_meV_per_atom": 45, "cohesive_energy_eV_per_atom": 4.17, "band_gap_eV": 1.7, "gap_is_direct": false, "least_direct_gap_eV": 2.15, "density_g_per_cm3": 4.19, "volume_Å3_per_atom": 17.25, "magnetic_order": "antiferromagnetic", "kind_of_order_is_decided_in_this_method": true, "net_moment_μB_per_formula_unit": 0.0, "dimensions_of_bonding": 3, "is_polar": false, "nearest_neighbours_Å": {"Mn–S": 2.58}, "neighbours": {"Mn": "6 S at 2.58 Å [MnS₆ octahedron]", "S": "6 Mn at 2.58 Å"}, "shortest_distances_of_other_pairs_Å": {"Mn–Mn": 3.65}, "lowest_mixture_of_other_formulas": [{"formula": "Mn17S18", "space_group": "R-3m", "share_of_atoms": 0.972, "formation_energy_eV_per_atom": -1.05, "structure_is_by_analogy": true}, {"formula": "Mn", "share_of_atoms": 0.028}], "energy_above_that_mixture_meV_per_atom": -55}, "measured": ["Measured at an unlisted temperature: a = 5.224 Å (Wyckoff, Crystal Structures, volume 1, 1963; COD 9008675). The relaxed volume is 3.2% smaller.", "The measured enthalpy of formation is −1.106 eV per atom, at 298 K, from mainly calorimetric measurements, taken here to be of the form with space group Fm-3m (assessed by Kang, CALPHAD: Computer Coupling of Phase Diagrams and Thermochemistry, 2010).", "The measured magnetic order is antiferromagnetic, with k = (1/2, 1/2, 1/2), at 20 K, by neutron diffraction, on a powder (Abramova et al., arXiv:1108.4537, 2011).", "The measured ordered moment of its Mn atoms is 4.54 μB, at 4.2 K, by neutron diffraction (quoted by Chmeruk and Núñez-Valdez, arXiv:2107.14717, 2021).", "The measured Néel temperature is 150 K, by neutron diffraction (Abramova et al., arXiv:1108.4537, 2011).", "The measured Weiss temperature is −465 K (quoted by Alanazi et al., ACS Omega, 2021).", "The measured bulk modulus is 74 GPa, with its pressure derivative fixed at 4, by x-ray diffraction under pressure (Sweeney and Heinz, Physics and Chemistry of Minerals, 1993).", "The measured hardness is 1.58 GPa, a mean Vickers hardness, by microindentation, on polished sections of the mineral (Young, thesis, 1961).", "The measured melting point is 1928 K, by differential thermal analysis (Staffansson, Metallurgical Transactions B, 1976).", "The measured heat capacity is 24.99 J/(K·mol of atoms), at 298 K (assessed by Robie and Hemingway, U.S. Geological Survey Bulletin 2131, 1995).", "The measured standard entropy is 40.16 J/(K·mol of atoms), at 298 K, from low-temperature heat capacities (assessed by Kang, CALPHAD: Computer Coupling of Phase Diagrams and Thermochemistry, 2010).", "The measured static permittivity is 20, from infrared reflectance, on a pressed powder (Huffman and Wild, Physical Review, 1967).", "The measured electronic permittivity is 6.8, from infrared reflectance, on a pressed powder (Huffman and Wild, Physical Review, 1967).", "The measured refractive index is 2.73, for light of 671 nm (assessed by Fleischer et al., U.S. Geological Survey Bulletin 1627, 1984).", "A measured enthalpy of formation is usually for about 298 K, and from the elements in their standard states. It includes zero-point motion and the heat that the compound and its elements take up from 0 K, which a calculated formation energy leaves out.", "A measured gap includes the effects of vibrations and of spin–orbit coupling, which usually narrow it, and an optical one is lower again by the exciton's binding. Where the gap is indirect, a value that isn't said to be direct or indirect may be the lowest direct gap.", "A real order can be non-collinear, or repeat over a longer distance than any of the few arrangements that are calculated.", "An ordered moment that is measured by neutrons includes the orbital part, and in an antiferromagnet is lowered by zero-point fluctuations of the spins, while a calculated one is the spin within a sphere.", "Measured: cohesive energy 4.03 eV per atom.", "Measured: cohesive energy 773.7 kJ/mol (298.15 K, atomisation enthalpy at 298 K).", "Measured: cohesive energy 773.7 kJ/mol (enthalpy of atomisation at 298 K).", "Measured: density 4 g/cm³.", "Measured: density 4 g/cm³ (green form).", "Measured: formation enthalpy -213.8 kJ/mol (alabandite, 298.15 K).", "Measured: formation enthalpy -214 kJ/mol, or -1.11 eV/atom (298 K, thermochemical tables).", "Measured: formation enthalpy -214 kJ/mol (298 K, thermochemical tables).", "Measured: volume 17.82 Å³/atom (diffraction)."], "notes_on_the_results": {"notes": ["DFT reaches this structure both by itself and after a learned potential has taken the relaxation's first steps. No distortion of lower symmetry was looked for, except any that an order of spins or orbitals brings, so the crystal may be unstable against one.", "Through its 6 S, Mn shares edges with 12 Mn, and corners with 6 Mn (Mn–S–Mn 180°).", "The crystal lies 45 meV per atom above another structure of this formula, a measured one (COD 9008854) in space group F-43m. That structure has a formation energy of −1.120 eV per atom and 21.2 Å³ per atom, and is listed with 2 atoms in its primitive cell. On its own mesh of k-points, that structure's gap is 2.1 eV in r²SCAN (a full calculation may find another magnetic order, and a gap that differs by about 1 eV).", "The relaxed crystal is itself among the listed phases, one from the Materials Project, and the Materials Project or the COD lists a sample in its space group.", "In its magnetic order, a distortion strains the crystal by up to 0.4%, which is averaged out in the structure that is given.", "Without a U, the gap in r²SCAN of a compound with moments on an open d shell can be several times too narrow."]}, "run_times": {"relaxation_and_ground_state": ["r²SCAN single point, 11 runs (spin-polarised): from 3 s (2 atoms, 7×7×7 k-mesh) to 22 s (4 atoms, 1,372 k-points, light settings) on 4 vCPUs, summing to 83 s.", "r²SCAN relaxation, 4 runs (spin-polarised): from 5 s (4 atoms, 108 k-points, 5 steps) to 7 s (2 atoms, 1,024 k-points, 2 steps) on 4 vCPUs, summing to 25 s.", "r²SCAN single point with band energies, 2 runs (4 atoms, 500 k-points, spin-polarised): 6 s (bands at 99 k-points) and 17 s (bands at 8 k-points) on 4 vCPUs.", "Together these used 8.7 vCPU-minutes."]}}